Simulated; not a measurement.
{"formula": "BeAl2O4", "space_group": "Pnma", "property": "the elastic constants, and the bulk, shear and Young's moduli", "method": {"name": "small strains, starting from the crystal as relaxed in MS2", "program": "VASP 6.6.1", "run_in": "MS2", "as_run": ["VASP strained the relaxed crystal, in MS2."], "in_general": "The cell is strained slightly along each independent direction, its atoms are relaxed, and the elastic constants are read from the stresses, in the ground state's own method and magnetic order. The moduli are Hill's means for a dense polycrystal at 0 K. They say how a perfect crystal gives at first, and nothing of when it yields or breaks. Our DFT code, VASP or ABINIT gives the forces and stresses, and our own scripts fit the constants to them. Outside our DFT code they also relax the atoms, and they correct VASP's stress for its cutoff."}, "notes": ["VASP strained the relaxed crystal, in MS2."], "values": {"bulk_modulus_in_GPa": 234, "shear_modulus_in_GPa": 161, "Young's_modulus_in_GPa": 393}, "structure": {"cell": {"a": 9.395, "b": 5.468, "c": 4.418}, "sites": [["Be", "4c", 0.0924, 0.25, 0.433], ["Al", "4a", 0, 0, 0], ["Al", "4c", 0.2724, 0.25, 0.995], ["O", "4c", 0.0904, 0.25, 0.7868], ["O", "4c", 0.4333, 0.25, 0.2408], ["O", "8d", 0.1634, 0.0157, 0.2566]], "relaxed_in": "MS2", "starting_structure": "a measured one from the Crystallography Open Database"}, "notes_on_the_results": {"notes": ["Elastic constants in GPa (atoms relaxed under strains of about 1%, x along a and y in the plane of a and b): C₁₁ = 439, C₁₂ = 126, C₁₃ = 110, C₂₂ = 468, C₂₃ = 104, C₃₃ = 525, C₄₄ = 147, C₅₅ = 153, C₆₆ = 147.", "A polycrystal, by Hill's mean: bulk modulus 234 GPa, shear modulus 161 GPa, Young's modulus 393 GPa, Poisson's ratio 0.22."]}, "run_times": {"this_calculation": ["The learned potential PET-OMat, finite-difference Hessian to precondition DFT's relaxation, 6 runs (28 atoms): 18 to 21 s each on 4 vCPUs (AMD EPYC), summing to 2.0 min.", "VASP, MS2 relaxation in a fixed cell for the elastic constants, 6 runs (28 atoms, 80 k-points, 3 steps): 3.6 to 6.0 min each on 16 vCPUs, summing to 28 min.", "Together these used 7.6 vCPU-hours."]}}